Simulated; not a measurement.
{"material": "amorphous SiO₂/largely crystalline HfO₂ with an oxide layer of 50% Al and 50% Ge", "family": "dipole layers between amorphous silica and largely crystalline hafnia", "design": {"dopant": "Ge", "codopant": "Al", "share": 50}, "added_cations_1e14_per_cm2": {"Al": 3.63, "Ge": 3.63}, "method": "Learned potentials made this structure. NEP89 quenched the two films, and PET-MAD relaxed them, and then, with every mass set to 25 u, melted the middle of the stack at 5000 K, held it at 3200 K for 4.5 ps, cooled it to 1400 K in 9 ps and then to 100 K, and relaxed it. r²SCAN at 500 eV (PAW, Γ point, dipole correction) then relaxed it for up to 12 steps, towards 0.12 eV/Å. Atoms tagged 0 stayed where the potentials put them, and those tagged 2 moved as one body. The undoped stacks' and crystalline oxides' values were calculated beforehand in the DFT code, with the same PAW files. A threshold shift is the vacuum step of a blank, which is the same stack with a layer of HfO₂, less this stack's.", "check_against_measurements": "This method missed its check: for six elements, differences between mean shifts were 0.32 V off, where 0.25 was allowed and predicting no change gives 0.44. That supports a large change's direction, and not its size. The other quantities are unchecked. Measured with Al alone, in other stacks: +40 mV for each 10¹⁴/cm² (Suarez-Segovia et al., IEEE Electron Device Letters), and +0.12 V for 0.56 nm of its oxide (Zheng et al., IEEE Transactions on Electron Devices, 2022). No measured shift was compared for Ge.", "limits": "There is no silicon channel, gate metal or fixed charge, and the layer was put at the interface by hand. The potentials have no explicit long-range electrostatics. PET-MAD's energies favour large dipoles more than r²SCAN's do, so it probably exaggerates differences between layers. The slab's free faces can set its gap. The melt's height is fixed by an assumed volume for each oxide, which the added thickness mostly repeats.", "note": "This is one small glass. Its step scatters from glass to glass by 0.6 to 1.2 V, depending on the layer, so only the mean of many is a prediction. A state's shares are as the DFT code divides it among the atoms, and another division would give other shares.", "zero_of_the_shifts": "The blank only adds HfO₂ to HfO₂, which should shift nothing, yet its vacuum step lies 0.26 ± 0.05 V from that of the stack with no layer, for an unknown cause. So the zero of these shifts is unsure by about that much, and those from the blank were mostly more negative than the measured ones.", "threshold_shift_of_all_cells_V": {"mean": 0.237, "standard_error": 0.084, "cells": 124, "mean_from_the_stack_with_no_layer": 0.502}, "r2SCAN": {"vacuum_step_hafnia_less_silica_eV": -2.53, "slab_gap_eV": 3.552, "highest_filled_state_shares": {"O": 0.96, "Si": 0.03, "Hf": 0.0, "Al": 0.01, "Ge": 0.0}, "lowest_empty_state_shares": {"O": 0.39, "Si": 0.0, "Hf": 0.61, "Al": 0.0, "Ge": 0.0}, "threshold_shift_V": 1.005, "largest_force_left_eV_per_angstrom": 0.055, "dopants": {"Al": {"effective_coordination_number": 3.93, "oxygen_bond_angstrom": 1.769, "share_of_its_oxygens_on_Si": 0.38, "share_of_its_oxygens_on_Hf": 0.38}, "Ge": {"effective_coordination_number": 3.82, "oxygen_bond_angstrom": 1.743, "share_of_its_oxygens_on_Si": 0.47, "share_of_its_oxygens_on_Hf": 0.2}}, "Si_O_Si_bridges": 41, "oxygens_on_one_Si": 14, "O_O_bonds": 0}, "structure_from_the_learned_potentials": {"cell_angstrom": [10.5, 10.5, 29.0], "elements": "O Si Si O O O Si O O O O Si O Si Si O Si Si O O O Si Si O O O O O O O O O Si O O O Si Si O O O Si O O O O Si O Si O Si O O O O Si O O Si Si O O Si Si O O Si O Si O O O Hf O O Hf O O Hf O O O Hf Hf Hf O O Hf O O Hf O O Hf O O O Hf O O O O O O Hf Hf O O O O O O O O O O O Hf Hf O O O O O O Hf Hf O O Hf O O Hf Hf Hf O O O O Hf O Hf Hf Hf O Al O Ge O O Ge Al Ge O Al O O O Ge O Al O O O O O", "tags": "1101111001111010111110111011011110010100000000110000011001111100100100001221221122211221221112221111111221112112122212211121221222112222211112211111111111111111111111", "positions_angstrom": [[1.649, 2.569, 9.502], [1.108, 8.961, 9.634], [0.545, 3.571, 8.898], [9.417, 1.904, 13.884], [10.346, 4.302, 10.219], [6.288, 8.228, 12.849], [7.603, 2.609, 10.506], [4.433, 6.752, 5.311], [5.133, 9.379, 5.807], [8.869, 8.52, 11.527], [4.867, 5.424, 9.528], [9.603, 4.437, 11.695], [1.829, 0.156, 13.318], [8.955, 9.348, 6.948], [5.287, 0.934, 15.36], [5.259, 4.156, 5.367], [9.536, 7.2, 10.896], [7.997, 1.121, 14.23], [0.972, 0.327, 15.793], [8.878, 1.702, 10.042], [1.49, 2.481, 14.519], [8.358, 6.497, 8.201], [4.978, 8.506, 11.755], [8.334, 3.376, 11.794], [6.306, 1.592, 10.296], [4.256, 7.725, 7.749], [8.615, 6.602, 9.743], [0.427, 7.585, 10.223], [6.817, 6.023, 8.125], [3.647, 1.097, 15.13], [8.617, 8.381, 14.311], [6.488, 1.765, 14.541], [6.099, 0.093, 9.563], [9.848, 2.943, 7.924], [9.446, 10.3, 8.162], [5.467, 1.365, 16.965], [4.066, 5.213, 5.745], [2.31, 2.638, 11.005], [5.896, 3.523, 7.777], [5.955, 1.586, 5.852], [10.474, 4.151, 5.634], [6.244, 3.152, 6.232], [1.408, 8.662, 7.985], [2.59, 8.597, 5.744], [10.284, 9.016, 6.022], [8.441, 7.936, 7.522], [0.268, 2.591, 13.309], [0.981, 2.213, 11.929], [6.064, 0.06, 6.466], [7.864, 3.404, 6.045], [1.165, 8.214, 6.452], [2.559, 4.74, 5.298], [1.379, 4.453, 7.801], [7.611, 9.993, 9.697], [0.017, 10.097, 10.238], [1.242, 4.994, 6.249], [0.971, 6.608, 6.28], [2.643, 6.448, 9.571], [2.075, 0.812, 14.721], [9.111, 0.152, 9.656], [5.336, 9.444, 10.444], [7.165, 4.014, 9.83], [9.262, 3.897, 6.709], [3.867, 6.323, 8.538], [2.404, 9.387, 10.439], [5.434, 0.229, 7.965], [4.122, 8.143, 6.15], [4.565, 6.976, 11.456], [6.134, 4.733, 8.839], [9.126, 5.378, 7.351], [7.634, 10.082, 6.308], [3.843, 5.244, 7.344], [3.951, 2.167, 18.309], [5.541, 7.672, 21.886], [5.54, 10.395, 21.692], [0.293, 2.178, 18.411], [9.04, 7.671, 21.884], [7.292, 5.185, 23.647], [5.588, 8.0, 15.184], [7.795, 0.183, 12.9], [9.043, 10.395, 21.693], [0.29, 2.744, 23.697], [9.041, 3.892, 23.274], [9.204, 4.908, 19.623], [7.381, 2.081, 17.843], [3.79, 5.186, 23.647], [9.039, 2.421, 21.884], [0.441, 7.646, 18.222], [3.79, 7.994, 23.699], [7.29, 2.744, 23.702], [8.981, 10.146, 19.623], [0.231, 1.052, 20.076], [9.936, 8.461, 16.587], [9.042, 9.141, 23.276], [0.291, 7.994, 23.699], [0.292, 10.436, 23.65], [2.087, 8.79, 17.839], [2.09, 5.1, 19.627], [9.126, 5.877, 17.83], [7.947, 3.421, 16.516], [5.91, 3.122, 18.746], [9.406, 6.023, 11.986], [0.324, 9.047, 19.6], [0.29, 5.186, 23.647], [2.041, 3.891, 23.274], [7.058, 7.123, 17.874], [3.787, 6.287, 20.063], [8.146, 8.537, 18.822], [7.29, 10.434, 23.65], [3.717, 1.109, 19.995], [5.386, 8.347, 17.272], [9.042, 5.145, 21.69], [3.596, 3.777, 19.526], [2.042, 10.394, 21.692], [5.541, 5.146, 21.691], [5.541, 2.421, 21.887], [7.075, 6.888, 15.965], [5.541, 3.892, 23.274], [7.29, 6.557, 22.174], [2.952, 4.129, 11.275], [7.511, 0.977, 19.706], [0.258, 6.328, 19.979], [2.041, 2.42, 21.884], [2.057, 1.205, 18.151], [3.791, 2.745, 23.7], [3.79, 1.305, 22.175], [5.386, 4.845, 19.643], [7.291, 7.993, 23.701], [2.04, 5.145, 21.691], [2.041, 9.141, 23.275], [0.978, 7.82, 14.496], [3.74, 8.909, 19.734], [0.29, 6.556, 22.173], [5.542, 9.142, 23.276], [0.289, 1.306, 22.174], [2.04, 7.672, 21.883], [3.791, 10.435, 23.65], [5.316, 6.039, 18.107], [0.6, 3.794, 19.566], [2.211, 10.159, 19.562], [2.987, 3.347, 16.949], [7.29, 1.306, 22.176], [3.79, 6.557, 22.173], [3.766, 7.642, 18.3], [10.438, 4.134, 13.063], [2.321, 6.738, 14.187], [3.859, 7.262, 14.899], [3.108, 5.926, 11.212], [2.132, 6.454, 12.489], [2.032, 6.3, 18.028], [7.898, 8.954, 12.855], [9.185, 4.646, 16.432], [1.769, 3.82, 15.834], [2.008, 5.238, 15.022], [9.891, 10.261, 16.265], [8.85, 3.116, 18.887], [9.57, 5.77, 15.195], [4.0, 9.373, 12.644], [9.908, 7.428, 15.003], [7.308, 5.812, 19.829], [2.801, 10.367, 11.852], [9.473, 0.653, 17.81], [8.392, 0.34, 15.583], [0.217, 3.622, 16.72], [3.328, 1.446, 11.268], [5.666, 9.924, 15.062]]}, "structure_after_r2SCAN": {"cell_angstrom": [10.5, 10.5, 29.0], "elements": "O Si Si O O O Si O O O O Si O Si Si O Si Si O O O Si Si O O O O O O O O O Si O O O Si Si O O O Si O O O O Si O Si O Si O O O O Si O O Si Si O O Si Si O O Si O Si O O O Hf O O Hf O O Hf O O O Hf Hf Hf O O Hf O O Hf O O Hf O O O Hf O O O O O O Hf Hf O O O O O O O O O O O Hf Hf O O O O O O Hf Hf O O Hf O O Hf Hf Hf O O O O Hf O Hf Hf Hf O Al O Ge O O Ge Al Ge O Al O O O Ge O Al O O O O O", "tags": "1101111001111010111110111011011110010100000000110000011001111100100100001221221122211221221112221111111221112112122212211121221222112222211112211111111111111111111111", "positions_angstrom": [[1.641, 2.559, 9.507], [1.111, 8.947, 9.63], [0.545, 3.571, 8.898], [9.396, 1.874, 13.898], [10.358, 4.294, 10.231], [6.308, 8.191, 12.905], [7.606, 2.603, 10.501], [4.433, 6.752, 5.311], [5.133, 9.379, 5.807], [8.862, 8.491, 11.534], [4.869, 5.425, 9.533], [9.609, 4.416, 11.701], [1.813, 0.08, 13.31], [8.955, 9.348, 6.948], [5.271, 0.869, 15.368], [5.259, 4.156, 5.367], [9.542, 7.178, 10.896], [7.982, 1.086, 14.262], [0.954, 0.258, 15.798], [8.882, 1.694, 10.046], [1.476, 2.402, 14.51], [8.358, 6.497, 8.201], [5.003, 8.484, 11.778], [8.33, 3.368, 11.8], [6.313, 1.578, 10.307], [4.256, 7.725, 7.749], [8.62, 6.587, 9.746], [0.432, 7.576, 10.233], [6.817, 6.023, 8.125], [3.632, 1.021, 15.127], [8.728, 8.39, 14.334], [6.457, 1.712, 14.545], [6.104, 0.081, 9.565], [9.848, 2.943, 7.924], [9.446, 10.3, 8.162], [5.469, 1.291, 16.971], [4.066, 5.213, 5.745], [2.304, 2.61, 11.005], [5.896, 3.523, 7.777], [5.955, 1.586, 5.852], [10.474, 4.151, 5.634], [6.244, 3.152, 6.232], [1.408, 8.662, 7.985], [2.59, 8.597, 5.744], [10.284, 9.016, 6.022], [8.441, 7.936, 7.522], [0.247, 2.546, 13.3], [0.964, 2.174, 11.925], [6.064, 0.06, 6.466], [7.864, 3.404, 6.045], [1.165, 8.214, 6.452], [2.559, 4.74, 5.298], [1.379, 4.453, 7.801], [7.616, 9.984, 9.699], [0.017, 10.083, 10.241], [1.242, 4.994, 6.249], [0.971, 6.608, 6.28], [2.657, 6.443, 9.592], [2.056, 0.733, 14.713], [9.115, 0.143, 9.656], [5.361, 9.428, 10.47], [7.17, 4.006, 9.825], [9.262, 3.897, 6.709], [3.867, 6.323, 8.538], [2.412, 9.361, 10.44], [5.434, 0.229, 7.965], [4.122, 8.143, 6.15], [4.596, 6.951, 11.489], [6.134, 4.733, 8.839], [9.126, 5.378, 7.351], [7.634, 10.082, 6.308], [3.843, 5.244, 7.344], [3.969, 2.059, 18.333], [5.58, 7.51, 21.919], [5.578, 10.233, 21.726], [0.324, 2.055, 18.425], [9.079, 7.509, 21.918], [7.331, 5.023, 23.681], [5.613, 7.926, 15.193], [7.794, 0.126, 12.954], [9.082, 10.232, 21.726], [0.328, 2.582, 23.731], [9.079, 3.73, 23.308], [9.24, 4.788, 19.643], [7.407, 1.97, 17.858], [3.828, 5.024, 23.681], [9.077, 2.259, 21.918], [0.469, 7.543, 18.25], [3.828, 7.832, 23.733], [7.329, 2.582, 23.736], [9.018, 10.033, 19.648], [0.265, 0.936, 20.104], [9.955, 8.379, 16.624], [9.08, 8.979, 23.309], [0.33, 7.831, 23.732], [0.33, 10.274, 23.683], [2.12, 8.686, 17.867], [2.128, 4.989, 19.656], [9.167, 5.759, 17.857], [7.968, 3.333, 16.563], [5.949, 3.007, 18.78], [9.425, 6.005, 11.997], [0.36, 8.922, 19.64], [0.328, 5.024, 23.681], [2.08, 3.729, 23.307], [7.085, 7.042, 17.881], [3.83, 6.163, 20.091], [8.203, 8.418, 18.847], [7.329, 10.272, 23.683], [3.742, 0.985, 20.02], [5.423, 8.252, 17.316], [9.081, 4.983, 21.723], [3.632, 3.674, 19.516], [2.08, 10.232, 21.726], [5.58, 4.984, 21.725], [5.58, 2.258, 21.92], [7.13, 6.855, 15.974], [5.58, 3.73, 23.308], [7.329, 6.394, 22.207], [2.96, 4.096, 11.276], [7.548, 0.855, 19.738], [0.294, 6.203, 20.019], [2.08, 2.258, 21.918], [2.083, 1.082, 18.179], [3.829, 2.582, 23.734], [3.829, 1.143, 22.209], [5.437, 4.732, 19.659], [7.33, 7.831, 23.735], [2.078, 4.983, 21.724], [2.08, 8.979, 23.308], [1.046, 7.708, 14.598], [3.769, 8.783, 19.767], [0.328, 6.394, 22.206], [5.58, 8.98, 23.309], [0.328, 1.143, 22.208], [2.079, 7.51, 21.916], [3.829, 10.273, 23.684], [5.367, 5.92, 18.122], [0.644, 3.682, 19.551], [2.242, 10.034, 19.585], [2.991, 3.203, 16.952], [7.328, 1.144, 22.209], [3.829, 6.394, 22.207], [3.799, 7.53, 18.324], [10.439, 4.096, 13.076], [2.372, 6.632, 14.22], [3.9, 7.152, 14.951], [3.144, 5.891, 11.214], [2.187, 6.396, 12.523], [2.055, 6.191, 18.062], [7.928, 8.903, 12.886], [9.212, 4.552, 16.445], [1.782, 3.708, 15.842], [2.073, 5.13, 15.055], [9.877, 10.175, 16.266], [8.878, 2.995, 18.918], [9.571, 5.694, 15.214], [4.021, 9.35, 12.664], [9.948, 7.346, 15.032], [7.348, 5.705, 19.879], [2.81, 10.326, 11.851], [9.508, 0.53, 17.841], [8.373, 0.342, 15.646], [0.23, 3.514, 16.726], [3.315, 1.417, 11.292], [5.667, 9.854, 15.124]]}, "run_times": ["melt and quench of 2 cells with the learned potential PET-MAD, 64 runs (166 atoms): 2,075 to 5,449 s each on 4 vCPUs (AMD EPYC, Intel Xeon).", "r²SCAN relaxation, 128 runs (166 atoms): 101 to 726 s each on 16 vCPUs (AMD EPYC, Intel Xeon).", "HSE06 single point, 4 runs (166 atoms): 355 to 490 s each on 16 vCPUs (AMD EPYC)."]}